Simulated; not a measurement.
{"formula": "La3Fe2Ga3", "space_group": "C2/m", "property": "Bader charges", "method": {"name": "r²SCAN, with Bader's analysis of the density", "program": "our DFT code", "known_error": "In our tests on over 100 crystals, our DFT code's and VASP's mean charges of an element differed by 0.01 e in the median, and by about 0.3 e at most, in perchlorates, where our DFT code's match a calculation with all the electrons."}, "notes": ["Sites are numbered by element in the order of the structure's list, and are given only where an element's atoms differ by 0.05 e or more.", "A Bader charge is not an oxidation state: in a salt it's usually smaller, and in an alloy it also counts how the atoms share the space.", "Our own script averages the atoms' charges, and gives any maximum of the density on a bond between two like atoms of a non-metal or metalloid to those atoms.", "Electrons between the atoms, as in an electride, count as an atom's unless the density has a maximum there.", "The remaining notes are on the crystal's structure and ground state.", "r²SCAN puts the magnetic metals Cr, Fe and Co too low in energy beside many of their compounds, so one that has been made can seem unstable, most of all where that element is among its competing phases.", "r²SCAN can give a metal moments that are too large, or that the real one lacks, and can choose the wrong order."], "structure": {"cell": {"a": 17.017, "b": 4.186, "c": 5.216, "beta": 97.3}, "sites": [["La", "2a", 0, 0, 0], ["La", "4i", 0.1544, 0, 0.5613], ["Fe", "4i", 0.2215, 0, 0.0692], ["Ga", "2d", 0, 0.5, 0.5], ["Ga", "4i", 0.3576, 0, 0.941]], "relaxed_in": "r²SCAN", "starting_structure": "a calculated one from the Alexandria database"}, "values": {"mean_charges_e": {"La": 1.23, "Fe": -0.5, "Ga": -0.9}, "charges_of_unlike_sites_e": {"La1": 1.29, "La2": 1.21, "Ga1": -1.11, "Ga2": -0.8}, "mean_basin_volumes_Å3": {"La": 24.4, "Fe": 17.2, "Ga": 25.5}}, "ground_state": {"method": "r²SCAN", "program": "our DFT code", "energy_above_hull_meV_per_atom": 170, "magnetic_order": "ferromagnetic"}, "run_times": {"this_property": ["Our DFT code, r²SCAN single point with Bader charges (8 atoms, 576 k-points, spin-polarised): 57 s on 16 vCPUs (Intel Xeon)."]}}